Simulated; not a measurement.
{"formula": "CsGeBr3", "space_group": "R3m", "property": "refractive index and optical absorption", "method": {"name": "r²SCAN+rVV10 by independent particles, moved to HSE06's gap, without excitons, local fields, phonons or spin–orbit coupling", "program": "dft", "known_error": "In our tests on 54 crystals with direct gaps over 1.2 eV, it missed the refractive index measured below the gap by 3% on average, while Abbe numbers were about a quarter too high, and absorption near the edge was often only half the measured."}, "notes": ["The onsets share the error of HSE06's gap. In our tests on 31 oxides and halides of Zn, Cd, Ga, In, Ge, Sn or Sb, HSE06's gap was nearly always narrower than the measured one, by 0.55 eV on average.", "If this is a halide perovskite, its gap with the coupling is far too narrow: in our tests by 0.5 eV with germanium, and in static cubic cells by 1.1 to 2.1 with tin and 1.5 with lead.", "Coordinates of k are in the reciprocal axes of the conventional cell.", "The remaining notes are on the crystal's structure and ground state.", "The gap of a halide in r²SCAN+rVV10 is typically 25 to 35% too narrow, by our tests."], "caution": "Some of these results are doubtful; see the notes after them.", "values": {"refractive_index_at_long_wavelengths": 2.27, "electronic_permittivity": 5.13, "refractive_index_at_589_nm": 2.57, "refractive_index_at_589_nm_by_polarisation": {"across c": 2.59, "along c": 2.53}, "birefringence_at_long_wavelengths": 0.021, "birefringence_at_589_nm": 0.054, "abbe_number": null, "onset_of_direct_absorption_at_1_per_μm_eV": 1.64, "onset_above_band_gap_eV": 0.12, "onset_of_direct_absorption_at_10_per_μm_eV": 2.5, "direct_absorption_at_589_nm_per_μm": 5.7, "efficiency_of_an_ideal_solar_cell_0.5_μm_thick_by_direct_absorption_percent": 28.2}, "structure": {"cell": {"a": 7.827, "c": 9.849}, "sites": [["Cs", "3a", 0, 0, 0], ["Ge", "3a", 0, 0, 0.4767], ["Br", "9b", 0.1606, 0.8394, 0.3423]], "relaxed_in": "r²SCAN+rVV10", "starting_structure": "a calculated one from the Materials Project"}, "ground_state": {"method": "r²SCAN+rVV10", "program": "dft", "energy_above_hull_meV_per_atom": 0, "magnetic_order": "none"}, "notes_on_the_results": {"notes": ["Every transition is moved up by 0.33 eV, which makes the least direct gap 1.53 eV, as in HSE06. That is also its band gap.", "The transition across r²SCAN+rVV10's least direct gap, at the zone-boundary point k = (0, 0, 1.5), is allowed: its Kane energy 2|p|²/m is 3.23 eV, as a mean over polarisations (0.00 across c and 9.7 along c). Another strong transition lies only 0.13 eV higher, and isn't counted.", "Some polarisation reaches 1 per μm at 1.55 eV, and at 1.68 eV all of them do, a spread of 0.13 eV. By axis, it is first reached at 1.68 eV across c and 1.55 eV along c.", "Up to 9 eV, the mean ε₂, smoothed, has peaks of 4.6 at 3.1 eV, 3.3 at 5.4 eV and 4.6 at 8.1 eV.", "Light of 589 nm lies above the direct gap, so the index there is the real part of a complex one, which we haven't tested and which can change fast with the wavelength. The mean index rises by 0.0689 from 656 to 486 nm, for an Abbe number of 22.8, which doesn't count, since the crystal absorbs at or near those wavelengths.", "Sunlight (AM1.5G) offers 28.1 mA/cm² above the band gap of 1.53 eV, of which a film 500 nm thick on a mirror, with no reflection at its front, absorbs 24.9. With only the radiative loss of a perfect absorber with that gap, a film's efficiency would be 28.2%.", "Spin–orbit coupling, which is left out, narrows the band gap by 0.05 eV, and may move the onsets by as much."]}, "run_times": {"this_property": ["HSE06 single point with band energies (5 atoms, 108 k-points, bands at 1 k-point): 16 s on 16 vCPUs (AMD EPYC).", "r²SCAN+rVV10 single point with independent-particle optics, 2 runs (5 atoms, 108 k-points): 9 s (1 k-point for the optics, 10 empty bands) and 69 s (31 empty bands) on 4 vCPUs (AMD EPYC).", "Together these used 9.5 vCPU-minutes."]}}